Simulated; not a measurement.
{"formula": "Ni7UO2(BO4)2(BO3)2", "space_group": "Pnnm", "property": "a calculation that gave no result", "of": {"calculation": "magnetocrystalline anisotropy", "settings": {"functional": "r2SCAN", "self-consistent": true}}, "method": {"name": "magnetocrystalline anisotropy, for the crystal as relaxed in r²SCAN+U (U = 2.4 eV on Ni and 1 eV on uranium)", "program": "dft"}, "notes": ["The remaining notes are on the crystal's structure and ground state.", "In our tests on oxides of divalent Mn or Ni, the gap in r²SCAN with a U was mostly too narrow, by up to 1.8 eV.", "With spin–orbit coupling a gap in r²SCAN+U is usually too narrow, so it needn't be nearer the real one than the gap without.", "r²SCAN+U can choose the wrong magnetic order, or give one to a crystal that really has none."], "caution": "The crystal's structure or ground state is in some doubt; see the notes after the results.", "structure": {"cell": {"a": 4.504, "b": 20.228, "c": 5.869}, "sites": [["Ni", "2a", 0, 0, 0], ["Ni", "4g", 0.4995, 0.2364, 0], ["Ni", "8h", 0.0035, 0.8706, 0.2514], ["U", "2c", 0, 0.5, 0], ["B", "4g", 0.0407, 0.3066, 0], ["B", "4g", 0.4312, 0.0879, 0], ["O", "4g", 0.2539, 0.914, 0], ["O", "4g", 0.2522, 0.6749, 0], ["O", "4g", 0.2794, 0.1522, 0], ["O", "4g", 0.29, 0.4308, 0], ["O", "8h", 0.2016, 0.2949, 0.1987], ["O", "8h", 0.2071, 0.5512, 0.2953]], "relaxed_in": "r²SCAN+U (U = 2.4 eV on Ni and 1 eV on uranium)", "starting_structure": "a measured one from the Crystallography Open Database"}, "ground_state": {"method": "r²SCAN+U", "program": "dft", "energy_above_hull_meV_per_atom": 0, "magnetic_order": "antiferromagnetic"}, "notes_on_the_results": {"notes": ["The anisotropy is not settled, since the spins' response to spin–orbit coupling comes out unstable. An unstable response may be the method's fault, or the calculated collinear order may be no minimum.", "The remaining notes are on the crystal's structure and ground state.", "The ground state's band edges weren't searched for again with spin–orbit coupling, so its gap with that may be too wide."]}, "run_times": {"this_calculation": ["r²SCAN single point with force-theorem magnetic anisotropy, stopped by an error, 3 runs (56 atoms, 18 k-points, spin-polarised): 1.7 to 5.0 min each on 16 vCPUs (AMD EPYC), summing to 9.1 min."]}}